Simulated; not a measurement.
{"film": "amorphous Ga–Zn oxide (Ga:Zn = 1:1)", "defect": "one added H", "method": "Plane-wave PAW DFT in VASP 6.6.1, with the potentials In_d, Ga_d_GW, Zn, O and H, at 450 eV, in a periodic amorphous cell of about 72 metal atoms, made self-consistent at the one k-point (¼, ¼, ¼). Each run begins with a rough one in PBEsol, which in a charged cell gives a BRMIX warning, as it starts from neutral atoms. Every run is a single point at a structure that r²SCAN relaxed in our DFT code, in a cell that a learned potential had quenched. A defect's structure is a minimum from a search about one site. It needn't be the lowest there, nor its charge the stable one. The cell has one defect for about 100 O, and a uniform background cancels any charge. Its O are matched to the perfect film's by the least movement, which also names any vacant site, and a distance from the defect is from the nearest of that site and its H. r²SCAN and LAK are meta-GGAs, and HSE06 is a screened hybrid. A quadrupole coupling, as NMR sees it, is C_Q = eQV_zz/h, where V_zz is the largest principal value in size of the electric field gradient at the nucleus, with the atoms at rest and no spin. η is that tensor's asymmetry, from 0 to 1, and near 1 the sign of C_Q means little. Q is 2.85783 for ²H, −25.58 for ¹⁷O, 772 for ¹¹⁵In, 107 for ⁷¹Ga and 122 for ⁶⁷Zn, in mb (Pyykkö, Mol. Phys. 116, 1328, 2018), the last good to 8%. The cores are frozen, so their polarisation is left out. The atoms described are any H, any hydroxyl's O, the nearest metal to any H on metal and, where electrons are trapped, the nearby metal or pair of metals whose spheres gain most s electrons in r²SCAN. Beside an H, those must also match the metals that hold the electrons in our DFT code. If that leaves no O or no metal, the most changed one is added, which is that within 4 Å whose 1s level the defect moves most, up or down. In, Ga and Zn count as bonded to O within 2.65, 2.35 and 2.5 Å, and to H within 2.45, 2.2 and 2.25, and H to O within 1.3.", "film's_making": "The film is modelled by 8 cubic, periodic and stoichiometric cells of 162 atoms, with no surface and no hydrogen of their own. A learned potential cooled each from a melt, at 10 K/ps from 1,900 to 700 K, at no pressure. r²SCAN relaxed the cells to zero pressure, though a cube keeps a shear stress of about 1 GPa, and aged them: it put a vacancy (neutral, and +2) or a proton at each O, or a hydride beside each metal atom, relaxed, undid that and relaxed again, and kept any form that was over 0.04 eV lower with no O–O or metal–metal bond. A wider search can still find lower ones. A sputtered or ALD film isn't made so, and its structure may differ.", "known_errors": "Against PySCF's r²SCAN with all electrons in 11 small molecules, the gradients at In, Ga and Zn were on average 10 to 12% too small with the usual potentials, and 2 to 4% with semicore ones, which free the next s and p shells. With either they were about 4% too small at O, and 3% too large at H. In four cells of amorphous InGaZnO₄, semicore potentials raised In's by 10%, Ga's by 9% and Zn's by 4%. No value here is corrected for that. In five defects' cells with the usual potentials, a cutoff of 600 eV or four k-points moved an element's in r²SCAN by under 1% on average. No larger cell was tried, and no second code has repeated a film.", "lab_check": "Against seven measured couplings of Zn, Ga and O in crystalline oxides and hydroxides, r²SCAN's median miss was 20%, which misses our bar of 15%, LAK's 20% and HSE06's 18%. r²SCAN's were 20 to 26% too small at three Ga, 43% at the one Zn, and up to 17% too large at three O. With semicore potentials, which we tried afterwards, its median miss was 18%. We found none at In or H, or in a film.", "series": "Quadrupole couplings: added H atoms in amorphous Ga–Zn oxide (Ga:Zn = 1:1)", "cell": {"name": "cell 8, site 161", "atoms_with_no_defect": "Ga36 Zn36 O90", "side_Å": 12.65, "film's_density_g/cm³": 5.17}, "charge": "−1", "hydrogen_is": "a hydroxyl", "atoms_within_4_Å_of_the_defect_or_described_below,_by_their_numbers_in_this_cell,_xyz_in_Å": "H 162: 0.00 0.00 0.00; O 103: 0.28 -0.28 -0.89; O 154: -0.56 1.42 1.22; Zn 68: 2.34 0.06 -0.95; O 161: -2.43 -0.09 -0.80; Ga 10: -2.14 1.48 0.28; Ga 11: -1.25 -0.27 -2.30; Zn 63: 0.64 -2.29 -1.18; O 115: 1.25 -0.25 2.44; O 152: 2.19 -1.81 0.09; Zn 50: 0.87 2.68 0.80; Ga 33: -0.36 0.63 2.92; O 119: 0.04 -2.72 1.75; O 87: -0.47 1.27 -2.99; Ga 28: 1.73 -2.05 1.96; O 133: 1.48 2.81 -0.99; O 144: -1.87 -0.35 2.80; O 91: -0.59 -1.95 -2.77; O 126: 3.43 0.78 0.67; Zn 38: -1.73 -2.18 2.36; O 122: -1.93 3.01 -0.75; O 120: 2.32 0.03 -2.95; Ga 12: 2.73 0.83 2.45; Zn 66: 3.87 -2.70 2.68", "about_this_form": ["A wider search in r²SCAN has since found a lower form at this site and charge.", "The perfect film here is a lower form of the cell, to which the search for this defect led.", "Its H is bonded as at charge +1, and metals nearby trap the two further electrons. Except in Ga-rich films with no In, such forms nearly always lie over their site's form at +1 in HSE06, even with the Fermi level at the conduction edge."], "nuclei": [{"nucleus": "²H of atom 162", "is": "a hydroxyl's H", "neighbours_(and_how_many_O_each_metal_has)": "nearest O at 0.974 and 1.95 Å; its O has Zn at 2.06 Å (5 O), Zn at 2.08 Å (4 O), Ga at 2.09 Å (5 O)", "C_Q_MHz": {"r²SCAN": 0.267, "LAK": 0.267, "HSE06": 0.268}, "η": {"r²SCAN": 0.06, "LAK": 0.06, "HSE06": 0.06}}, {"nucleus": "¹⁷O of atom 103", "is": "a hydroxyl's O", "neighbours_(and_how_many_O_each_metal_has)": "Zn at 2.06 Å (5 O), Zn at 2.08 Å (4 O), Ga at 2.09 Å (5 O); H at 0.974 Å", "from_the_defect_Å": 0.97, "in_the_perfect_film": "Ga at 1.83 Å (4 O), Zn at 1.89 Å (4 O), Zn at 1.94 Å (4 O)", "moved_from_there_Å": 1.01, "in_the_perfect_film_in_r²SCAN": {"C_Q_MHz": 4.21, "η": 0.4}, "C_Q_MHz": {"r²SCAN": -5.79, "LAK": -6.02, "HSE06": -5.86}, "η": {"r²SCAN": 0.57, "LAK": 0.52, "HSE06": 0.58}}, {"nucleus": "⁷¹Ga of atom 28", "is": "a metal with a share of the trapped electrons", "neighbours": "O at 1.83, 1.92 and 1.94 Å; nearest metal Zn at 2.35 Å", "from_the_defect_Å": 3.32, "in_the_perfect_film": "O at 1.81, 1.83, 1.84 and 1.84 Å; nearest metal Zn at 2.91 Å", "moved_from_there_Å": 0.96, "s_electrons_gained_in_r²SCAN": 0.12, "in_the_perfect_film_in_r²SCAN": {"C_Q_MHz": -8.0, "η": 0.92}, "C_Q_MHz": {"r²SCAN": -32.5, "LAK": -33.5, "HSE06": -34.1}, "η": {"r²SCAN": 0.14, "LAK": 0.15, "HSE06": 0.14}}, {"nucleus": "⁶⁷Zn of atom 66", "is": "a metal with a share of the trapped electrons", "neighbours": "O at 1.93, 2.10 and 2.25 Å; nearest metal Ga at 2.35 Å", "from_the_defect_Å": 5.42, "in_the_perfect_film": "O at 1.89, 1.94, 2.05 and 2.09 Å; nearest metal Ga at 2.79 Å", "moved_from_there_Å": 0.32, "s_electrons_gained_in_r²SCAN": 0.12, "in_the_perfect_film_in_r²SCAN": {"C_Q_MHz": 23.8, "η": 0.44}, "C_Q_MHz": {"r²SCAN": 28.2, "LAK": 28.9, "HSE06": 29.4}, "η": {"r²SCAN": 0.75, "LAK": 0.75, "HSE06": 0.77}}], "other_atoms_within_4_Å": {"columns": "the atom (and its neighbours), its distance from the defect in Å, C_Q in MHz in the perfect film in r²SCAN, the same here in r²SCAN, LAK and HSE06, and η here in r²SCAN", "rows": ["O 154 (Ga2Zn) 1.95 5.50 4.63 4.37 4.77 0.96", "Zn 68 (4 O) 2.52 22.7 18.2 18.7 18.6 0.87", "O 161 (Ga3) 2.56 6.04 6.15 5.78 6.38 0.38", "Ga 10 (4 O) 2.62 -18.8 -17.0 -17.0 -17.6 0.81", "Ga 11 (5 O, was 4 O) 2.64 -6.2 -9.4 -9.6 -9.9 0.66", "Zn 63 (5 O, was 4 O) 2.66 24.9 19.8 20.3 19.9 0.24", "O 115 (Ga3) 2.75 5.16 5.78 5.43 5.98 0.18", "O 152 (Ga2Zn2, was Ga2Zn) 2.84 5.57 2.17 2.07 2.24 0.81", "Zn 50 (4 O) 2.93 17.1 -20.1 -20.3 -21.0 0.86", "Ga 33 (5 O) 3.01 18.4 18.7 18.7 19.3 0.41", "O 119 (Ga2Zn) 3.23 3.86 4.12 3.77 4.35 0.55", "O 87 (Ga2Zn) 3.28 5.67 6.81 6.40 6.97 0.34", "O 133 (GaZn2, was GaZn3) 3.33 4.48 4.55 4.26 4.71 0.13", "O 144 (GaZn2) 3.39 3.76 3.68 3.46 3.82 0.77", "O 91 (GaZn3) 3.44 -2.96 -2.76 -2.66 -2.86 0.83", "O 126 (GaZn3) 3.58 -2.89 -3.22 -3.15 -3.30 0.60", "Zn 38 (4 O) 3.65 -27.7 -27.3 -27.4 -28.6 0.98", "O 122 (GaZn2) 3.65 5.24 5.29 4.97 5.45 0.23", "O 120 (GaZn2) 3.75 5.57 5.87 5.56 6.04 0.40", "Ga 12 (4 O) 3.76 -17.3 -16.0 -16.1 -16.8 0.84"]}, "run_times": ["r²SCAN ground state, with core levels and field gradients, in VASP, 2 runs (162 to 163 atoms): 648 to 736 s each on 16 vCPUs (AMD EPYC).", "LAK ground state, with core levels and field gradients, in VASP (163 atoms): 471 s on 16 vCPUs (Intel Xeon).", "HSE06 ground state, with core levels and field gradients, in VASP (163 atoms): 2,536 s on 16 vCPUs (Intel Xeon)."]}